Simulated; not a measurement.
{"formula": "NdCuIn", "space_group": "P-62m", "property": "plasma frequency and Fermi velocity", "method": {"name": "r²SCAN", "program": "Our DFT code and BoltzTraP2 26.3.1", "known_error": "In our tests on 28 metals, its plasma frequencies missed the measured ones by 13% in the median and were mostly too high, most of all in the magnets Fe and FeSn, at 1.7 and 2.6 times the measured."}, "notes": ["BoltzTraP2 interpolated the bands from 108 irreducible k-points. The sums over the Fermi surface are at 300 K, without spin–orbit coupling. The plasma frequency is Drude's, unscreened. All electrons are taken to have one mean free path λ, which isn't calculated. Correlations that make electrons heavier are left out.", "The remaining notes are on the crystal's structure and ground state.", "Nd is calculated as trivalent, with its 4f electrons held in the core, so their moment and levels are left out. Its PAW file is pslibrary's, regenerated with an added f projector that was set by agreement with VASP."], "values": {"plasma_frequency_eV": 3.08, "rms_fermi_velocity_1e5_m_per_s": 3.79, "resistivity_times_mean_free_path_1e-16_ohm_m2": 20.7, "lowest_plasma_frequency_eV": 2.4, "highest_plasma_frequency_eV": 4.12, "resistivity_times_mean_free_path_along_best_axis_1e-16_ohm_m2": 11.8, "resistivity_times_mean_free_path_along_worst_axis_1e-16_ohm_m2": 33.3}, "structure": {"cell": {"a": 7.509, "c": 4.133}, "sites": [["Nd", "3f", 0.4147, 0, 0], ["Cu", "1a", 0, 0, 0], ["Cu", "2d", "1/3", "2/3", 0.5], ["In", "3g", 0.7543, 0, 0.5]], "relaxed_in": "r²SCAN", "starting_structure": "a calculated one from the Materials Project"}, "ground_state": {"method": "r²SCAN", "program": "our DFT code", "energy_above_hull_meV_per_atom": 0, "magnetic_order_without_4f_moments": "none"}, "notes_on_the_results": {"notes": ["The plasma frequency is 2.40 eV in the ab plane and 4.12 along c, with a root mean square of 3.08. On their own k-mesh, these sums have 0.57 states per eV and atom at the Fermi level.", "The resistivity times λ is 33.3 × 10⁻¹⁶ Ω m² in the ab plane and 11.8 along c, with a harmonic mean of 20.7."]}, "run_times": {"this_property": ["Our DFT code, r²SCAN single point with band energies (9 atoms, 270 k-points, bands at 42 k-points): 26 s on 4 vCPUs (AMD EPYC).", "Our DFT code, r²SCAN single point with band energies, 2 runs (9 atoms, 270 k-points): 17 s (bands at 108 k-points) and 24 s (bands at 320 k-points) on 16 vCPUs.", "BoltzTraP2, band interpolation and Boltzmann transport, 2 runs (9 atoms, 7 bands): 4 s (108 irreducible k-points) and 5 s (42 irreducible k-points) on 4 vCPUs (AMD EPYC).", "Together these used 13 vCPU-minutes."]}}